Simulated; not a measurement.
{"formula": "Ag2GeS3", "space_group": "Imm2", "property": "dielectric response", "method": {"name": "r²SCAN perturbation theory, at 0 K", "program": "dft", "known_error": "In our tests against measurements, in r²SCAN, electronic permittivities were typically 5% off (81 crystals)."}, "notes": ["The remaining notes are on the crystal's structure and ground state.", "r²SCAN puts Cu's and Ag's filled d levels too high, so such a compound's gap is typically 0.6 to 1.1 eV too narrow, and can close."], "caution": "Some of these results are doubtful; see the notes after them.", "values": {"static_permittivity": null, "electronic_permittivity": null, "ionic_permittivity": null, "refractive_index": null, "principal_refractive_indices": null, "birefringence": null, "reflectance_below_the_gap": null, "electronic_polarisability_Å3_per_formula_unit": null, "static_permittivity_tensor": null, "electronic_permittivity_tensor": null, "born_charges_e": null, "infrared_active_frequencies_cm-1": null, "permittivity_that_each_adds": null, "other_optical_frequencies_cm-1": null, "highest_polar_longitudinal_frequency_cm-1": null}, "structure": {"cell": {"a": 3.761, "b": 11.754, "c": 6.039}, "sites": [["Ag", "4d", 0, 0.342, 0], ["Ge", "2a", 0, 0, 0.028], ["S", "2b", 0, 0.5, 0.2902], ["S", "4d", 0, 0.1575, 0.2161]], "relaxed_in": "r²SCAN", "starting_structure": "a calculated one from the Alexandria database"}, "ground_state": {"method": "r²SCAN", "program": "dft", "energy_above_hull_meV_per_atom": 28, "magnetic_order": "none"}, "notes_on_the_results": {"notes": ["The k-mesh may be coarse for the vibrations. It wasn't refined further, since a small error in their forces would change the static permittivity by under 4%.", "The numbers that follow are only as calculated, and are too unsure to count as results. In r²SCAN the least direct gap is only 0.26 eV, under our limit of 0.3 eV, below which the response to a field may not be converged.", "Electronic permittivity ε∞, with the ions held: 9.94 along a, 7.74 along b and 8.11 along c, with a mean of 8.60. Well below the gap and above the vibrations, the mean gives a refractive index of 2.932, and the birefringence is 0.372. The least direct gap is only 0.26 eV in r²SCAN, whose gaps are usually too narrow, so the electronic permittivity and the figures that grow with it may be too large. In our tests r²SCAN's ε∞ was 7% above measurement in GaAs, but 29% in Cu₂O, whose band edge has d states.", "Born charges in e, as means over directions: Ag +1.13, Ge +3.04 (principal values +2.06, +3.02 and +4.04), S1 −2.19 (principal values −4.14, −1.44 and −0.99), S2 −1.55 (principal values −2.45, −1.19 and −1.02). For a shift and a field along c they are +1.14, +2.06, −1.44 and −1.45.", "Static permittivity, with the ions free and the cell held: 17.8 along a, 10.7 along b and 9.70 along c, with a mean of 12.7. Of the 4.13 that the ions add to the mean permittivity, 1.45 comes from the vibration at 220 cm⁻¹ (kinetic energy 79% S and 21% Ge) and 1.01 from that at 180 cm⁻¹ (78% S, 12% Ge and 10% Ag). The lowest vibration that adds 0.1 or more is at 65 cm⁻¹ (73% Ag, 16% Ge and 11% S), and adds 0.25. The polar vibrations' mean frequency, weighted by what each adds and taken over inverse squares, is 145 cm⁻¹. That leaves out those under 65 cm⁻¹, which together add only 0.05.", "Optical vibrations at Γ, without the longitudinal shift, in cm⁻¹: 22, 53*, 65*, 66*, 113*, 134*, 180*, 191, 216*, 220*, 242*, 256*, 320*, 397*, 418*. Those marked * are infrared-active. The lowest optical vibration's kinetic energy is 88% Ag and 12% S, and the highest one's 65% S and 35% Ge. With the field that a long polar wave brings, the highest frequency in any direction is 440 cm⁻¹.", "The remaining notes are on the crystal's structure and ground state.", "The crystal lies 28 meV per atom above another structure of this formula, one from our own calculations in space group Cc.", "Another structure of this formula, one from the Materials Project in space group Cmc2_1, lies 22 meV per atom below the crystal."]}, "run_times": {"this_property": ["r²SCAN DFPT Γ-point phonons, permittivity and Born charges with their ground state (6 atoms, 288 k-points, further k-points of its own for the field's response): 53 s on 16 vCPUs (AMD EPYC)."]}}